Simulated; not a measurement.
{"material": "amorphous SiO₂/largely crystalline HfO₂ with an oxide layer of 75% Sn and 25% Sr", "family": "dipole layers between amorphous silica and largely crystalline hafnia", "design": {"dopant": "Sr", "codopant": "Sn", "share": 75}, "added_cations_1e14_per_cm2": {"Sn": 5.44, "Sr": 1.81}, "method": "Learned potentials made this structure. NEP89 quenched the two films, and PET-MAD relaxed them, and then, with every mass set to 25 u, melted the middle of the stack at 5000 K, held it at 3200 K for 4.5 ps, cooled it to 1400 K in 9 ps and then to 100 K, and relaxed it. r²SCAN at 500 eV (PAW, Γ point, dipole correction) then relaxed it for up to 12 steps, towards 0.12 eV/Å. Atoms tagged 0 stayed where the potentials put them, and those tagged 2 moved as one body. The undoped stacks' and crystalline oxides' values were calculated beforehand in the DFT code, with the same PAW files. A threshold shift is the vacuum step of a blank, which is the same stack with a layer of HfO₂, less this stack's.", "check_against_measurements": "This method missed its check: for six elements, differences between mean shifts were 0.32 V off, where 0.25 was allowed and predicting no change gives 0.44. That supports a large change's direction, and not its size. The other quantities are unchecked. No measured shift was compared for Sn. Measured with Sr alone, in other stacks: the most negative of five caps of unknown dose (Kirsch et al., Applied Physics Letters, 2008), whose shifts were 0.25 to 0.6 V in size (Sivasubramani et al., VLSI Symposium 2007).", "limits": "There is no silicon channel, gate metal or fixed charge, and the layer was put at the interface by hand. The potentials have no explicit long-range electrostatics. PET-MAD's energies favour large dipoles more than r²SCAN's do, so it probably exaggerates differences between layers. The slab's free faces can set its gap. The melt's height is fixed by an assumed volume for each oxide, which the added thickness mostly repeats.", "note": "This is one small glass. Its step scatters from glass to glass by 0.6 to 1.2 V, depending on the layer, so only the mean of many is a prediction. A state's shares are as the DFT code divides it among the atoms, and another division would give other shares.", "zero_of_the_shifts": "The blank only adds HfO₂ to HfO₂, which should shift nothing, yet its vacuum step lies 0.26 ± 0.05 V from that of the stack with no layer, for an unknown cause. So the zero of these shifts is unsure by about that much, and those from the blank were mostly more negative than the measured ones.", "threshold_shift_of_all_cells_V": {"mean": -0.288, "standard_error": 0.073, "cells": 123, "mean_from_the_stack_with_no_layer": -0.022}, "r2SCAN": {"vacuum_step_hafnia_less_silica_eV": -0.002, "slab_gap_eV": 2.949, "highest_filled_state_shares": {"O": 0.95, "Si": 0.0, "Hf": 0.04, "Sn": 0.0, "Sr": 0.0}, "lowest_empty_state_shares": {"O": 0.62, "Si": 0.06, "Hf": 0.04, "Sn": 0.26, "Sr": 0.01}, "threshold_shift_V": -1.859, "largest_force_left_eV_per_angstrom": 0.033, "dopants": {"Sn": {"effective_coordination_number": 5.09, "oxygen_bond_angstrom": 2.037, "share_of_its_oxygens_on_Si": 0.26, "share_of_its_oxygens_on_Hf": 0.7}, "Sr": {"effective_coordination_number": 5.72, "oxygen_bond_angstrom": 2.603, "share_of_its_oxygens_on_Si": 0.25, "share_of_its_oxygens_on_Hf": 0.67}}, "Si_O_Si_bridges": 44, "oxygens_on_one_Si": 8, "O_O_bonds": 0}, "structure_from_the_learned_potentials": {"cell_angstrom": [10.5, 10.5, 29.0], "elements": "O O O O Si O Si O O O O O Si O O Si Si Si O Si Si O O O Si O Si O O Si O O O Si O O O O O Si Si O O Si O O O O O Si Si O O O O O O Si Si O Si O O O Si Si O O Si O O Si O Hf Hf O O O O O O O O O O O O Hf O O Hf Hf O O O Hf Hf O O Hf O Hf Hf O Hf Hf Hf Hf O O Hf O Hf O O O O O O O O O O Hf O O O O Hf Hf Hf Hf O O O O Hf O Hf O O Hf O O Sn Sn O O Sr O O O Sr O O O Sn Sn O Sn O O O O O Sn", "tags": "0100111100100001010001101111000100100000111011001000101111110001101011012121122222111221122212221112111211211122221211112111212221121222222121111111111111111111111111", "positions_angstrom": [[7.958, 3.794, 7.581], [6.117, 8.555, 10.028], [5.118, 6.359, 5.281], [9.864, 5.05, 6.03], [2.865, 9.814, 9.414], [0.72, 2.863, 9.655], [3.029, 4.718, 10.968], [7.392, 7.425, 12.118], [9.252, 0.925, 7.732], [0.346, 1.408, 5.599], [3.534, 6.216, 11.461], [6.62, 9.999, 7.595], [1.799, 3.466, 8.543], [5.679, 4.941, 7.37], [5.818, 0.955, 5.422], [0.206, 5.944, 11.776], [1.825, 1.175, 6.277], [6.256, 8.516, 11.643], [1.164, 7.209, 6.488], [4.845, 2.131, 5.973], [5.746, 4.946, 5.737], [6.241, 3.582, 9.638], [6.524, 2.183, 11.799], [1.703, 10.051, 6.282], [0.976, 1.386, 10.248], [4.974, 8.103, 12.557], [7.777, 6.006, 11.364], [1.447, 9.686, 16.798], [5.318, 7.782, 7.61], [0.31, 5.913, 7.062], [3.46, 8.271, 5.936], [1.28, 1.356, 11.833], [8.858, 8.914, 8.761], [5.643, 9.071, 8.544], [6.546, 10.052, 12.145], [2.117, 8.838, 8.361], [7.311, 4.863, 5.272], [4.976, 3.59, 5.221], [1.847, 2.175, 7.565], [2.095, 8.552, 6.762], [9.299, 7.385, 9.367], [2.468, 8.206, 13.182], [7.825, 0.591, 10.066], [9.296, 1.217, 6.103], [9.158, 5.348, 11.926], [3.027, 4.093, 9.437], [4.357, 10.012, 8.862], [9.771, 6.56, 8.087], [7.988, 6.51, 9.84], [6.4, 3.652, 8.054], [5.002, 7.804, 6.01], [8.697, 2.614, 5.527], [10.397, 7.173, 10.635], [8.28, 0.032, 5.553], [10.34, 0.258, 9.969], [8.76, 0.816, 12.617], [3.714, 6.188, 14.152], [9.014, 0.034, 9.07], [7.467, 0.845, 11.64], [2.776, 9.23, 10.91], [6.719, 10.214, 5.958], [3.318, 1.574, 5.699], [5.481, 2.404, 7.483], [0.286, 9.679, 13.597], [9.467, 0.123, 13.964], [8.514, 4.124, 6.084], [2.304, 0.809, 9.523], [6.064, 8.851, 5.333], [5.874, 3.575, 11.206], [6.626, 4.933, 11.744], [1.253, 4.799, 7.794], [3.665, 7.141, 12.803], [6.275, 2.449, 21.956], [3.59, 9.317, 19.6], [7.74, 2.447, 23.348], [4.581, 6.254, 17.817], [7.657, 0.925, 19.664], [1.022, 5.95, 21.959], [1.022, 9.454, 21.956], [1.025, 2.453, 21.965], [8.998, 9.463, 21.758], [3.786, 7.703, 23.715], [5.997, 5.024, 15.748], [2.775, 0.28, 14.196], [9.822, 7.749, 19.876], [6.592, 4.195, 23.778], [3.749, 9.464, 21.759], [1.123, 4.032, 17.798], [4.957, 4.18, 20.121], [3.784, 4.201, 23.725], [5.162, 7.698, 22.249], [7.744, 5.946, 23.347], [4.612, 9.672, 17.99], [1.347, 7.702, 23.768], [9.0, 2.45, 21.766], [5.156, 0.7, 22.248], [3.924, 2.485, 19.631], [4.699, 2.171, 15.177], [4.982, 7.743, 20.162], [10.406, 0.702, 22.25], [10.246, 0.701, 20.04], [2.136, 8.822, 15.222], [0.957, 0.653, 18.194], [6.597, 7.697, 23.774], [0.46, 7.822, 17.794], [2.729, 2.233, 15.105], [7.745, 9.451, 23.344], [8.71, 2.673, 19.596], [1.456, 7.078, 15.937], [4.956, 0.679, 20.154], [2.494, 5.95, 23.344], [6.272, 9.449, 21.959], [2.493, 2.451, 23.353], [9.032, 4.201, 23.722], [10.213, 4.12, 20.094], [1.34, 0.7, 23.777], [4.279, 3.756, 11.554], [1.813, 1.938, 16.819], [7.794, 2.941, 17.532], [7.638, 4.272, 19.904], [9.031, 0.699, 23.723], [2.511, 4.445, 16.38], [2.322, 3.481, 19.17], [5.665, 5.997, 19.398], [6.589, 0.7, 23.774], [10.183, 2.417, 17.951], [3.782, 0.702, 23.721], [1.344, 4.204, 23.779], [10.409, 7.702, 22.246], [6.095, 0.403, 18.35], [8.822, 9.686, 19.701], [10.408, 4.199, 22.254], [7.299, 9.185, 18.486], [8.999, 5.952, 21.762], [9.036, 7.704, 23.715], [3.752, 5.947, 21.762], [2.493, 9.454, 23.343], [3.749, 2.454, 21.767], [5.156, 4.196, 22.253], [10.321, 4.34, 15.813], [6.273, 5.945, 21.963], [7.941, 8.944, 16.542], [1.96, 8.382, 19.024], [10.062, 1.257, 14.983], [4.903, 6.689, 15.941], [9.184, 2.663, 16.056], [7.442, 6.531, 18.732], [0.193, 5.823, 18.227], [5.498, 10.242, 14.639], [9.322, 7.552, 16.521], [7.639, 3.128, 14.905], [2.054, 3.595, 13.888], [8.294, 5.839, 15.02], [9.829, 9.706, 17.951], [2.548, 0.68, 19.34], [6.604, 7.764, 15.649], [9.05, 5.797, 19.636], [1.563, 5.291, 14.825], [8.375, 9.694, 14.671], [6.113, 3.088, 16.284], [1.402, 4.938, 11.261], [5.14, 2.291, 17.951], [0.532, 6.254, 13.34], [3.998, 8.471, 15.576], [6.858, 0.386, 16.494], [1.896, 10.088, 12.466]]}, "structure_after_r2SCAN": {"cell_angstrom": [10.5, 10.5, 29.0], "elements": "O O O O Si O Si O O O O O Si O O Si Si Si O Si Si O O O Si O Si O O Si O O O Si O O O O O Si Si O O Si O O O O O Si Si O O O O O O Si Si O Si O O O Si Si O O Si O O Si O Hf Hf O O O O O O O O O O O O Hf O O Hf Hf O O O Hf Hf O O Hf O Hf Hf O Hf Hf Hf Hf O O Hf O Hf O O O O O O O O O O Hf O O O O Hf Hf Hf Hf O O O O Hf O Hf O O Hf O O Sn Sn O O Sr O O O Sr O O O Sn Sn O Sn O O O O O Sn", "tags": "0100111100100001010001101111000100100000111011001000101111110001101011012121122222111221122212221112111211211122221211112111212221121222222121111111111111111111111111", "positions_angstrom": [[7.958, 3.794, 7.581], [6.145, 8.556, 10.0], [5.118, 6.359, 5.281], [9.864, 5.05, 6.03], [2.862, 9.833, 9.394], [0.69, 2.872, 9.618], [3.014, 4.74, 10.941], [7.401, 7.432, 12.076], [9.252, 0.925, 7.732], [0.346, 1.408, 5.599], [3.534, 6.253, 11.334], [6.62, 9.999, 7.595], [1.799, 3.466, 8.543], [5.679, 4.941, 7.37], [5.818, 0.955, 5.422], [0.17, 5.967, 11.702], [1.825, 1.175, 6.277], [6.265, 8.528, 11.616], [1.164, 7.209, 6.488], [4.845, 2.131, 5.973], [5.746, 4.946, 5.737], [6.235, 3.603, 9.629], [6.474, 2.186, 11.752], [1.703, 10.051, 6.282], [0.954, 1.402, 10.221], [4.957, 8.123, 12.476], [7.754, 6.008, 11.31], [1.382, 9.736, 16.599], [5.318, 7.782, 7.61], [0.31, 5.913, 7.062], [3.46, 8.271, 5.936], [1.295, 1.402, 11.788], [8.858, 8.914, 8.761], [5.643, 9.071, 8.544], [6.551, 10.07, 12.086], [2.117, 8.838, 8.361], [7.311, 4.863, 5.272], [4.976, 3.59, 5.221], [1.847, 2.175, 7.565], [2.095, 8.552, 6.762], [9.271, 7.392, 9.347], [2.42, 8.202, 13.058], [7.782, 0.615, 9.991], [9.296, 1.217, 6.103], [9.141, 5.328, 11.819], [3.029, 4.075, 9.423], [4.357, 10.012, 8.862], [9.771, 6.56, 8.087], [7.952, 6.514, 9.784], [6.4, 3.652, 8.054], [5.002, 7.804, 6.01], [8.697, 2.614, 5.527], [10.36, 7.215, 10.601], [8.28, 0.032, 5.553], [10.324, 0.262, 9.964], [8.779, 0.894, 12.457], [3.687, 6.197, 14.014], [9.001, 0.033, 9.064], [7.439, 0.877, 11.567], [2.804, 9.269, 10.884], [6.719, 10.214, 5.958], [3.318, 1.574, 5.699], [5.481, 2.404, 7.483], [0.242, 9.707, 13.435], [9.46, 0.189, 13.802], [8.514, 4.124, 6.084], [2.275, 0.815, 9.479], [6.064, 8.851, 5.333], [5.843, 3.597, 11.194], [6.596, 4.958, 11.712], [1.253, 4.799, 7.794], [3.64, 7.165, 12.693], [6.206, 2.558, 21.672], [3.55, 9.405, 19.333], [7.671, 2.556, 23.064], [4.532, 6.258, 17.594], [7.595, 1.053, 19.392], [0.953, 6.059, 21.675], [0.953, 9.563, 21.672], [0.956, 2.562, 21.681], [8.929, 9.572, 21.474], [3.717, 7.812, 23.431], [6.0, 5.094, 15.497], [2.779, 0.327, 14.072], [9.741, 7.86, 19.587], [6.523, 4.304, 23.494], [3.68, 9.573, 21.475], [1.014, 4.095, 17.631], [4.873, 4.265, 19.842], [3.715, 4.31, 23.441], [5.093, 7.807, 21.965], [7.676, 6.056, 23.063], [4.54, 9.792, 17.693], [1.278, 7.811, 23.484], [8.931, 2.56, 21.482], [5.087, 0.809, 21.964], [3.851, 2.582, 19.367], [4.642, 2.274, 14.948], [4.946, 7.844, 19.872], [10.337, 0.812, 21.966], [10.185, 0.789, 19.777], [2.125, 8.828, 15.09], [0.898, 0.722, 17.972], [6.528, 7.807, 23.49], [0.393, 7.916, 17.609], [2.677, 2.34, 14.934], [7.676, 9.56, 23.06], [8.592, 2.814, 19.334], [1.439, 7.105, 15.791], [4.901, 0.781, 19.87], [2.425, 6.059, 23.06], [6.203, 9.558, 21.675], [2.424, 2.56, 23.069], [8.963, 4.311, 23.438], [10.126, 4.222, 19.78], [1.271, 0.809, 23.493], [4.254, 3.779, 11.537], [1.761, 1.996, 16.626], [7.747, 3.137, 17.294], [7.525, 4.423, 19.67], [8.962, 0.808, 23.439], [2.45, 4.434, 16.204], [2.211, 3.54, 18.981], [5.638, 6.064, 19.173], [6.52, 0.809, 23.49], [10.095, 2.47, 17.712], [3.713, 0.812, 23.437], [1.275, 4.313, 23.496], [10.34, 7.812, 21.962], [6.024, 0.509, 18.099], [8.739, 9.821, 19.448], [10.339, 4.308, 21.97], [7.213, 9.296, 18.254], [8.93, 6.062, 21.478], [8.967, 7.813, 23.431], [3.683, 6.057, 21.478], [2.424, 9.564, 23.059], [3.68, 2.564, 21.483], [5.088, 4.305, 21.969], [10.264, 4.403, 15.61], [6.204, 6.055, 21.679], [7.932, 9.042, 16.344], [1.91, 8.467, 18.806], [10.065, 1.328, 14.796], [4.915, 6.74, 15.756], [9.128, 2.726, 15.832], [7.383, 6.627, 18.403], [0.117, 5.915, 17.983], [5.402, 10.332, 14.511], [9.303, 7.65, 16.271], [7.604, 3.146, 14.654], [2.018, 3.687, 13.682], [8.291, 5.931, 14.862], [9.733, 9.805, 17.689], [2.493, 0.752, 19.099], [6.583, 7.856, 15.461], [8.966, 5.912, 19.358], [1.509, 5.335, 14.69], [8.344, 9.78, 14.477], [6.085, 3.165, 16.034], [1.384, 4.989, 11.183], [5.081, 2.391, 17.682], [0.457, 6.314, 13.251], [3.984, 8.491, 15.393], [6.858, 0.551, 16.265], [1.885, 10.126, 12.402]]}, "run_times": ["melt and quench of 2 cells with the learned potential PET-MAD, 64 runs (166 atoms): 2,169 to 5,450 s each on 4 vCPUs (AMD EPYC, Intel Xeon).", "r²SCAN relaxation, 127 runs (166 atoms): 110 to 1,096 s each on 16 vCPUs (AMD EPYC, Intel Xeon).", "HSE06 single point, 4 runs (166 atoms): 696 to 1,161 s each on 16 vCPUs (Intel Xeon)."]}